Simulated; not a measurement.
{"formula": "BaHgSe2", "space_group": "Pmc2_1", "property": "point defect", "of": {"defect": "K on Ba's site", "site": ["Ba", "2a", 0, 0.3916, 0.3201]}, "method": {"name": "r²SCAN+rVV10 supercell at one k-point, searched from several starting structures in PBEsol, corrected for its size, and set against HSE06's band edges", "program": "VASP 6.6.1, with our DFT code for the band edges and the permittivity, and pydefect 0.10.1 for the correction", "known_error": "Twenty-four acceptors' levels were 0.26 eV from measured ones on average, and mostly too deep; formation energies were 0.5 eV off for Schottky and Frenkel pairs, nearly all in halides, and a like calculation of neutral oxygen vacancies was 0.8 eV off."}, "notes": ["Charges from +1 to −1 were calculated, in a supercell of 64 atoms whose images lie 11.6 Å apart. There, at one mean-value k-point, away from Γ, VASP relaxed eleven defect structures with PBEsol, and then, with r²SCAN+rVV10, the best at each charge that the defect held. A relaxation stops, often at its first step in the second functional, once it is predicted to gain under 4 meV more in the first or 8 meV in the second, and that gain is counted. One that runs out of steps may have up to 50 meV left. The size correction (after Kumagai and Oba) uses a static permittivity of 13.6 to 16.4 by axis. Of two sites it is on the one that is lowest at a charge of −1, by 0.27 eV in PBEsol. Its other charges were started only there, and on another site its levels may differ.", "Only the nearest neighbours are listed, so longer bonds may be left out.", "The remaining notes are on the crystal's structure and ground state.", "Without spin–orbit coupling, a narrow gap in r²SCAN+rVV10 of a compound of Sb, Te, Hg or Tl can be too wide as well as too narrow."], "values": {"host_band_gap_eV": 1.56, "stable_charges": [0, -1], "transition_levels": [{"charges": "0/-1", "above_valence_band_eV": 0.06, "below_conduction_band_eV": 1.5, "kind": "shallow acceptor"}], "formation_energy_with_fermi_level_at_valence_band_top_eV": {"+1": 0.81, "0": 0.76, "-1": 0.82}, "formation_energy_with_fermi_level_in_mid_gap_eV": 0.04, "growth_for_these_energies": {"favours_the_defect": "most", "chemical_potentials_from_elements_at_0_K_eV": {"K": -2.13, "Ba": -4.65}, "in_equilibrium_with": ["solid Ba₂HgSe₃ (structure by analogy)", "solid Ba₂HgSe₅ (structure by analogy)", "solid K₂Hg₃Se₄ from the Materials Project"]}}, "structure": {"cell": {"a": 4.374, "b": 14.906, "c": 7.608}, "sites": [["Ba", "2a", 0, 0.1012, 0], ["Ba", "2a", 0, 0.3916, 0.3201], ["Hg", "2b", 0.5, 0.1433, 0.5066], ["Hg", "2b", 0.5, 0.3515, 0.8395], ["Se", "2a", 0, 0.2263, 0.621], ["Se", "2b", 0.5, 0.0164, 0.2755], ["Se", "2b", 0.5, 0.2603, 0.1116], ["Se", "2b", 0.5, 0.4701, 0.6113]], "relaxed_in": "r²SCAN+rVV10", "starting_structure": "a measured one from the Crystallography Open Database"}, "ground_state": {"method": "r²SCAN+rVV10", "program": "our DFT code", "energy_above_hull_meV_per_atom": 0, "magnetic_order": "none"}, "notes_on_the_results": {"notes": ["Aligned by the mean electrostatic potential, HSE06's valence-band top lies 0.25 eV below r²SCAN+rVV10's, and its conduction-band bottom 0.16 eV above r²SCAN+rVV10's, whose gap is 1.15 eV with the supercell's settings. These values leave out spin–orbit coupling, which narrows the ground state's gap by 0.08 eV. Unless it is said below, a deep level stays put while those edges move, so its depth changes by that edge's shift.", "The level (0/−1) is shallow: no deeper state of its hole was found by a search that began in PBEsol, and a hydrogen-like model with a calculated band mass of 0.98 free-electron masses binds it by roughly 0.063 eV. No positive state was found to be stable in the gap (though +1 misses by only 0.05 eV).", "At a charge of −1, it has 7 Se at 3.35 to 3.46 Å, where Ba had 7 Se at 3.33 to 3.40 Å.", "At a charge of +1 it or the atoms near it can rearrange, but the best such structure that was found misses being stable by 0.05 eV where it comes nearest: it has 7 Se at 3.18 to 3.55 Å, where Ba had 7 Se at 3.33 to 3.40 Å, and lies 0.5 Å off the site, and one Se atom has moved 1.1 Å off its site, and two Se have formed a bond of 2.42 Å.", "With the Fermi level less than 0.74 eV below the conduction-band bottom its energy is below zero, so it would form until it had pushed the Fermi level back."]}, "run_times": {"this_property": ["Our DFT code, r²SCAN single point, 2 runs (16 atoms): 19 s (24 k-points) and 53 s (80 k-points) on 4 vCPUs (AMD EPYC).", "Our DFT code, r²SCAN single point with band energies (16 atoms, 24 k-points, bands at 44 k-points): 22 s on 16 vCPUs (Intel Xeon).", "Our DFT code, r²SCAN single point with band energies, 2 runs (16 atoms, 24 k-points): 22 s (bands at 7 k-points) and 26 s (bands at 8 k-points) on 4 vCPUs (AMD EPYC).", "Our DFT code, HSE06 single point with band energies (16 atoms, 30 k-points, bands at 2 k-points): 3.6 min on 32 vCPUs (Intel Xeon).", "Our DFT code, r²SCAN single point with band energies (16 atoms, 40 k-points, bands at 4 k-points): 28 s on 4 vCPUs (AMD EPYC).", "Our DFT code, r²SCAN DFPT Γ-point phonons, permittivity and Born charges with their ground state (16 atoms, 60 k-points, 180-point k-mesh for the density and further k-points of its own for the field's response): 4.5 min on 16 vCPUs (AMD EPYC).", "pydefect, finite-size charge corrections, 14 runs: 2 to 4 s each on 4 vCPUs (AMD EPYC), summing to 33 s.", "Its runs, timed or not, include those on the perfect crystal, and any on an element, but not those behind its hull of competing phases."]}}